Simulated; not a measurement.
{"formula": "TiSb2", "space_group": "I4/mcm", "property": "Bader charges", "method": {"name": "r²SCAN, with Bader's analysis of the density", "program": "our DFT code", "known_error": "In our tests on over 100 crystals, our DFT code's and VASP's mean charges of an element differed by 0.01 e in the median, and by about 0.3 e at most, in perchlorates, where our DFT code's match a calculation with all the electrons."}, "notes": ["A Bader charge is not an oxidation state: in a salt it's usually smaller, and in an alloy it also counts how the atoms share the space.", "Our own script averages the atoms' charges, and gives any maximum of the density on a bond between two like atoms of a non-metal or metalloid to those atoms.", "Electrons between the atoms, as in an electride, count as an atom's unless the density has a maximum there.", "The values leave out spin–orbit coupling."], "caution": "The crystal's structure or ground state is in some doubt; see the notes after the results.", "structure": {"cell": {"a": 6.694, "c": 5.805}, "sites": [["Ti", "4a", 0, 0, 0.25], ["Sb", "8h", 0.1517, 0.6517, 0]], "relaxed_in": "r²SCAN", "starting_structure": "a measured one from the Crystallography Open Database"}, "values": {"mean_charges_e": {"Ti": 1.13, "Sb": -0.56}, "mean_basin_volumes_Å3": {"Ti": 11.8, "Sb": 26.6}}, "ground_state": {"method": "r²SCAN", "program": "our DFT code", "energy_above_hull_meV_per_atom": 0, "magnetic_order": "none"}, "notes_on_the_results": {"notes": ["The remaining notes are on the crystal's structure and ground state.", "Learned potentials relaxed some other structures of this formula and put them higher, and DFT didn't calculate them, so one may still be lower."]}, "run_times": {"this_property": ["Our DFT code, r²SCAN single point with Bader charges (6 atoms, 9×9×9 k-mesh): 9 s on 4 vCPUs (AMD EPYC)."]}}